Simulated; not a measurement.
{"material": "amorphous SiO₂/largely crystalline HfO₂ with an oxide layer of 75% Nb and 25% Ac", "family": "dipole layers between amorphous silica and largely crystalline hafnia", "design": {"dopant": "Ac", "codopant": "Nb", "share": 75}, "added_cations_1e14_per_cm2": {"Ac": 1.81, "Nb": 5.44}, "method": "Learned potentials made this structure. NEP89 quenched the two films, and PET-MAD relaxed them, and then, with every mass set to 25 u, melted the middle of the stack at 5000 K, held it at 3200 K for 4.5 ps, cooled it to 1400 K in 9 ps and then to 100 K, and relaxed it. r²SCAN at 500 eV (PAW, Γ point, dipole correction) then relaxed it for up to 12 steps, towards 0.12 eV/Å. Atoms tagged 0 stayed where the potentials put them, and those tagged 2 moved as one body. The undoped stacks' and crystalline oxides' values were calculated beforehand in the DFT code, with the same PAW files. A threshold shift is the vacuum step of a blank, which is the same stack with a layer of HfO₂, less this stack's.", "check_against_measurements": "This method missed its check: for six elements, differences between mean shifts were 0.32 V off, where 0.25 was allowed and predicting no change gives 0.44. That supports a large change's direction, and not its size. The other quantities are unchecked. No measured shift was compared for Ac. No measured shift was compared for Nb.", "limits": "There is no silicon channel, gate metal or fixed charge, and the layer was put at the interface by hand. The potentials have no explicit long-range electrostatics. PET-MAD's energies favour large dipoles more than r²SCAN's do, so it probably exaggerates differences between layers. The slab's free faces can set its gap. The melt's height is fixed by an assumed volume for each oxide, which the added thickness mostly repeats.", "note": "This is one small glass. Its step scatters from glass to glass by 0.6 to 1.2 V, depending on the layer, so only the mean of many is a prediction. A state's shares are as the DFT code divides it among the atoms, and another division would give other shares.", "zero_of_the_shifts": "The blank only adds HfO₂ to HfO₂, which should shift nothing, yet its vacuum step lies 0.26 ± 0.05 V from that of the stack with no layer, for an unknown cause. So the zero of these shifts is unsure by about that much, and those from the blank were mostly more negative than the measured ones. This layer's mean shift is negative from the blank and positive from the stack with no layer, so the calculation doesn't show which way it moves a threshold.", "threshold_shift_of_all_cells_V": {"mean": -0.181, "standard_error": 0.074, "cells": 128, "mean_from_the_stack_with_no_layer": 0.084}, "r2SCAN": {"vacuum_step_hafnia_less_silica_eV": -1.304, "slab_gap_eV": 3.336, "highest_filled_state_shares": {"O": 0.95, "Si": 0.0, "Hf": 0.04, "Ac": 0.0, "Nb": 0.0}, "lowest_empty_state_shares": {"O": 0.31, "Si": 0.01, "Hf": 0.01, "Ac": 0.0, "Nb": 0.68}, "threshold_shift_V": -0.314, "largest_force_left_eV_per_angstrom": 0.075, "dopants": {"Ac": {"effective_coordination_number": 5.97, "oxygen_bond_angstrom": 2.553, "share_of_its_oxygens_on_Si": 0.23, "share_of_its_oxygens_on_Hf": 0.54}, "Nb": {"effective_coordination_number": 4.55, "oxygen_bond_angstrom": 1.921, "share_of_its_oxygens_on_Si": 0.27, "share_of_its_oxygens_on_Hf": 0.32}}, "Si_O_Si_bridges": 44, "oxygens_on_one_Si": 8, "O_O_bonds": 0}, "structure_from_the_learned_potentials": {"cell_angstrom": [10.5, 10.5, 30.0], "elements": "O O O O O O Si Si O Si Si O Si Si O O O Si O O O O O Si O Si O O O O O O Si O O Si Si Si O Si O O O O Si O O O Si O O Si Si Si O Si O O O Si O Si O O O Si O O O Si O O O Hf O Hf O O Hf O O O O O Hf Hf O O O O O O Hf O Hf O O O O Hf O O O O O O Hf Hf Hf Hf O O Hf O O O Hf Hf O O O Hf O O O Hf Hf Hf O Hf O O O Hf Hf O O Hf O O O O O Hf Ac O Nb O Nb Nb O Nb O O O O O O O Ac O O Nb O O O O O Nb O", "tags": "01001011010111000000111110000110010111011001010100001110001000111111111121122112221212221211211211112221111212112222212221212222212112111211211111111111111111111111111111", "positions_angstrom": [[6.141, 8.973, 7.448], [10.25, 4.123, 12.475], [9.391, 1.949, 9.208], [10.166, 5.298, 6.402], [0.94, 7.822, 10.028], [6.963, 2.756, 8.561], [8.356, 3.209, 9.319], [0.847, 10.306, 13.529], [1.742, 6.793, 5.63], [4.255, 8.637, 10.624], [8.683, 5.002, 7.008], [8.932, 0.454, 11.258], [8.653, 3.737, 12.395], [1.411, 8.866, 16.425], [5.403, 3.307, 6.603], [3.148, 7.397, 7.807], [1.824, 9.548, 8.132], [3.17, 6.574, 6.402], [3.683, 3.306, 8.581], [4.172, 9.455, 9.198], [6.66, 4.331, 17.482], [5.048, 5.132, 19.366], [0.781, 6.619, 12.147], [3.525, 3.167, 10.221], [4.45, 7.096, 10.215], [0.199, 6.823, 6.153], [8.494, 9.266, 6.724], [4.538, 7.1, 5.674], [6.724, 8.22, 5.153], [4.036, 1.813, 11.078], [5.066, 10.454, 19.222], [7.877, 6.436, 6.787], [0.592, 8.653, 8.718], [2.102, 3.084, 11.114], [10.077, 9.801, 9.202], [9.039, 0.422, 9.665], [1.362, 8.009, 11.566], [6.22, 9.031, 12.952], [7.638, 0.006, 8.963], [6.593, 5.953, 12.538], [1.389, 9.816, 15.028], [3.407, 5.007, 6.654], [8.854, 4.558, 8.582], [2.366, 5.071, 13.212], [5.357, 8.448, 6.092], [7.83, 5.003, 13.028], [4.016, 9.436, 6.434], [3.479, 2.774, 13.564], [8.147, 7.855, 5.942], [7.968, 3.675, 6.323], [6.979, 1.038, 6.615], [7.304, 10.127, 7.436], [2.837, 2.058, 12.238], [5.156, 5.686, 10.062], [7.337, 10.22, 13.126], [4.506, 4.257, 7.57], [0.11, 7.644, 7.555], [5.345, 5.358, 8.483], [5.458, 9.231, 11.51], [3.329, 9.028, 7.882], [9.567, 7.525, 5.174], [6.842, 2.643, 6.951], [8.178, 3.566, 10.865], [8.259, 2.308, 13.071], [2.901, 8.54, 11.545], [8.565, 0.717, 12.807], [4.271, 4.509, 10.729], [9.909, 0.5, 13.698], [6.512, 5.788, 10.926], [0.759, 5.283, 13.015], [0.626, 9.102, 12.492], [1.922, 0.865, 12.866], [10.348, 3.635, 24.845], [3.299, 9.275, 19.474], [10.39, 0.104, 21.149], [10.346, 10.325, 23.32], [5.096, 9.207, 23.032], [3.648, 3.192, 17.628], [5.042, 6.706, 20.678], [5.095, 6.485, 22.833], [5.097, 3.955, 23.023], [6.844, 3.636, 24.842], [9.784, 6.597, 16.904], [8.596, 9.21, 23.027], [5.177, 1.382, 20.683], [6.846, 5.074, 23.313], [10.348, 6.441, 24.785], [10.344, 1.192, 24.796], [6.954, 2.646, 21.014], [1.595, 9.205, 23.028], [10.408, 5.357, 21.14], [3.254, 5.36, 21.155], [1.595, 7.733, 24.417], [3.314, 0.099, 21.134], [10.351, 4.124, 19.462], [8.597, 3.96, 23.031], [8.599, 0.064, 19.254], [5.662, 2.458, 18.96], [1.57, 8.149, 19.254], [6.867, 9.333, 19.351], [5.104, 1.234, 22.836], [8.596, 6.488, 22.83], [3.343, 8.881, 24.847], [6.846, 0.084, 21.135], [6.801, 7.861, 20.753], [3.365, 7.884, 20.98], [6.871, 4.102, 19.587], [1.596, 2.486, 24.421], [8.585, 6.756, 20.707], [5.095, 7.734, 24.42], [1.505, 2.836, 19.12], [0.01, 9.149, 17.257], [10.348, 5.072, 23.314], [3.346, 6.439, 24.789], [1.6, 6.482, 22.831], [10.344, 8.883, 24.844], [3.346, 10.32, 23.319], [10.347, 9.296, 19.482], [6.845, 6.442, 24.788], [6.846, 8.884, 24.845], [8.597, 1.24, 22.836], [1.592, 1.494, 20.73], [1.598, 3.953, 23.027], [8.934, 8.703, 15.069], [3.347, 3.633, 24.844], [3.347, 5.071, 23.314], [8.595, 7.738, 24.415], [5.098, 2.488, 24.418], [3.348, 1.191, 24.788], [8.61, 1.448, 20.717], [1.592, 1.233, 22.838], [2.382, 4.499, 15.735], [10.295, 7.886, 20.98], [6.846, 10.326, 23.32], [3.23, 4.117, 19.402], [10.285, 2.64, 20.898], [6.83, 5.394, 21.198], [8.596, 2.487, 24.422], [10.468, 4.092, 17.286], [2.733, 9.426, 17.217], [6.85, 1.193, 24.796], [5.302, 5.332, 13.334], [8.651, 2.817, 18.878], [1.584, 6.742, 20.734], [4.901, 8.297, 16.27], [0.15, 5.535, 14.526], [8.623, 8.177, 16.662], [7.161, 1.685, 16.741], [5.299, 2.285, 16.986], [8.72, 2.727, 16.839], [3.459, 2.601, 20.717], [6.571, 5.046, 15.817], [1.591, 5.392, 19.107], [1.573, 0.229, 19.15], [6.878, 7.506, 12.907], [4.334, 0.886, 16.459], [10.035, 1.609, 16.387], [5.289, 3.412, 15.384], [7.014, 9.147, 17.283], [1.916, 1.579, 16.96], [8.213, 3.972, 15.479], [1.749, 7.295, 16.15], [3.754, 4.522, 14.392], [4.739, 5.834, 15.73], [4.904, 7.966, 18.94], [8.678, 8.07, 19.027], [8.587, 5.284, 19.329], [5.203, 9.076, 14.173], [0.708, 5.594, 16.278], [7.198, 6.78, 16.09]]}, "structure_after_r2SCAN": {"cell_angstrom": [10.5, 10.5, 30.0], "elements": "O O O O O O Si Si O Si Si O Si Si O O O Si O O O O O Si O Si O O O O O O Si O O Si Si Si O Si O O O O Si O O O Si O O Si Si Si O Si O O O Si O Si O O O Si O O O Si O O O Hf O Hf O O Hf O O O O O Hf Hf O O O O O O Hf O Hf O O O O Hf O O O O O O Hf Hf Hf Hf O O Hf O O O Hf Hf O O O Hf O O O Hf Hf Hf O Hf O O O Hf Hf O O Hf O O O O O Hf Ac O Nb O Nb Nb O Nb O O O O O O O Ac O O Nb O O O O O Nb O", "tags": "01001011010111000000111110000110010111011001010100001110001000111111111121122112221212221211211211112221111212112222212221212222212112111211211111111111111111111111111111", "positions_angstrom": [[6.141, 8.973, 7.448], [10.37, 4.126, 12.432], [9.391, 1.949, 9.208], [10.166, 5.298, 6.402], [0.99, 7.832, 10.016], [6.963, 2.756, 8.561], [8.362, 3.208, 9.318], [0.944, 10.322, 13.478], [1.742, 6.793, 5.63], [4.332, 8.655, 10.618], [8.683, 5.002, 7.008], [8.97, 0.464, 11.247], [8.767, 3.758, 12.371], [1.56, 8.937, 16.366], [5.403, 3.307, 6.603], [3.148, 7.397, 7.807], [1.824, 9.548, 8.132], [3.17, 6.574, 6.402], [3.683, 3.306, 8.581], [4.172, 9.455, 9.198], [6.859, 4.403, 17.367], [5.218, 5.252, 19.249], [0.924, 6.615, 12.122], [3.605, 3.168, 10.221], [4.534, 7.109, 10.238], [0.199, 6.823, 6.153], [8.494, 9.266, 6.724], [4.538, 7.1, 5.674], [6.724, 8.22, 5.153], [4.16, 1.83, 11.066], [5.225, 10.575, 19.137], [7.877, 6.436, 6.787], [0.592, 8.653, 8.718], [2.195, 3.064, 11.114], [10.077, 9.801, 9.202], [9.043, 0.422, 9.659], [1.446, 8.023, 11.545], [6.335, 9.057, 12.881], [7.638, 0.006, 8.963], [6.743, 5.998, 12.45], [1.508, 9.86, 14.966], [3.407, 5.007, 6.654], [8.854, 4.558, 8.582], [2.507, 5.038, 13.14], [5.357, 8.448, 6.092], [7.985, 5.069, 12.969], [4.016, 9.436, 6.434], [3.593, 2.762, 13.556], [8.147, 7.855, 5.942], [7.968, 3.675, 6.323], [6.979, 1.038, 6.615], [7.304, 10.127, 7.436], [2.961, 2.05, 12.224], [5.222, 5.693, 10.06], [7.426, 10.257, 13.13], [4.506, 4.257, 7.57], [0.11, 7.644, 7.555], [5.345, 5.358, 8.483], [5.552, 9.284, 11.454], [3.329, 9.028, 7.882], [9.567, 7.525, 5.174], [6.842, 2.643, 6.951], [8.229, 3.565, 10.864], [8.363, 2.345, 13.069], [2.978, 8.562, 11.535], [8.651, 0.753, 12.797], [4.352, 4.51, 10.732], [10.023, 0.547, 13.641], [6.623, 5.784, 10.847], [0.899, 5.272, 12.97], [0.692, 9.103, 12.468], [2.039, 0.85, 12.807], [10.509, 3.777, 24.742], [3.45, 9.4, 19.396], [10.551, 0.234, 21.054], [10.507, 10.468, 23.217], [5.258, 9.349, 22.93], [3.846, 3.291, 17.539], [5.204, 6.827, 20.57], [5.257, 6.627, 22.731], [5.258, 4.098, 22.921], [7.005, 3.778, 24.74], [9.938, 6.647, 16.827], [8.757, 9.353, 22.924], [5.351, 1.511, 20.584], [7.007, 5.216, 23.211], [10.51, 6.584, 24.682], [10.505, 1.334, 24.694], [7.118, 2.782, 20.929], [1.756, 9.348, 22.925], [10.58, 5.482, 21.035], [3.414, 5.481, 21.043], [1.756, 7.875, 24.314], [3.464, 0.229, 21.04], [10.513, 4.232, 19.37], [8.758, 4.103, 22.928], [8.761, 0.179, 19.154], [5.852, 2.561, 18.869], [1.728, 8.267, 19.179], [7.022, 9.446, 19.256], [5.265, 1.377, 22.733], [8.757, 6.63, 22.728], [3.504, 9.024, 24.744], [7.016, 0.215, 21.033], [6.958, 7.987, 20.664], [3.525, 8.009, 20.895], [7.035, 4.217, 19.477], [1.757, 2.629, 24.319], [8.74, 6.874, 20.604], [5.257, 7.877, 24.317], [1.682, 2.963, 19.043], [0.158, 9.21, 17.19], [10.51, 5.214, 23.211], [3.508, 6.581, 24.686], [1.762, 6.625, 22.728], [10.506, 9.025, 24.741], [3.507, 10.462, 23.216], [10.504, 9.412, 19.402], [7.007, 6.584, 24.685], [7.008, 9.026, 24.743], [8.758, 1.382, 22.733], [1.759, 1.617, 20.628], [1.759, 4.096, 22.924], [9.097, 8.765, 15.003], [3.509, 3.775, 24.741], [3.508, 5.214, 23.211], [8.756, 7.88, 24.313], [5.259, 2.63, 24.315], [3.51, 1.333, 24.686], [8.769, 1.574, 20.612], [1.753, 1.375, 22.736], [2.555, 4.573, 15.669], [10.45, 8.009, 20.895], [7.008, 10.468, 23.218], [3.399, 4.232, 19.296], [10.447, 2.767, 20.807], [6.987, 5.522, 21.089], [8.758, 2.63, 24.32], [10.64, 4.136, 17.203], [2.869, 9.528, 17.146], [7.012, 1.335, 24.693], [5.468, 5.382, 13.271], [8.814, 2.924, 18.799], [1.745, 6.857, 20.629], [5.006, 8.347, 16.225], [0.326, 5.553, 14.482], [8.774, 8.24, 16.591], [7.324, 1.745, 16.674], [5.468, 2.354, 16.895], [8.867, 2.8, 16.755], [3.64, 2.725, 20.612], [6.746, 5.116, 15.689], [1.756, 5.514, 18.977], [1.722, 0.349, 19.058], [7.037, 7.557, 12.769], [4.492, 0.962, 16.386], [10.156, 1.657, 16.308], [5.48, 3.452, 15.273], [7.168, 9.2, 17.203], [2.06, 1.715, 16.847], [8.39, 4.028, 15.382], [1.911, 7.368, 16.096], [3.915, 4.547, 14.327], [4.902, 5.857, 15.639], [5.06, 8.087, 18.867], [8.837, 8.178, 18.945], [8.752, 5.398, 19.232], [5.309, 9.034, 14.089], [0.881, 5.662, 16.235], [7.364, 6.838, 15.99]]}, "run_times": ["melt and quench of 2 cells with the learned potential PET-MAD, 64 runs (170 atoms): 3,037 to 6,193 s each on 4 vCPUs (AMD EPYC, Intel Xeon).", "r²SCAN relaxation, 128 runs (170 atoms): 350 to 2,711 s each on 16 vCPUs (AMD EPYC, Intel Xeon).", "HSE06 single point, 4 runs (170 atoms): 1,071 to 3,193 s each on 16 vCPUs (AMD EPYC, Intel Xeon)."]}